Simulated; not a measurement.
{"formula": "MoPt9Cu2", "space_group": "P4/mmm", "property": "relaxed structure and formation energy", "method": {"name": "r²SCAN", "program": "our DFT code", "known_error": "On alloys and other crystals with few anions or none in our tests, it missed measured formation enthalpies by 0.05 eV per atom and volumes by 1.5% on average. Its competing phases and elements may have used any of our builds. Put on one zero, their energies agreed within 0.13 meV per atom in nine of ten, but about one magnetic run in fifty ended in another state."}, "notes": ["A learned potential took the relaxation's first steps, and DFT finished it. No distortion of lower symmetry was looked for, except any that an order of spins or orbitals brings, so the crystal may be unstable against one.", "The values with spin–orbit coupling rest on a further run, with no atom moved. All the others leave it out. In our tests on six compounds, our DFT code and VASP differed by 0.01 eV per atom on average in the coupling's effect on the formation energy.", "The hull is built from a list of measured and predicted phases of these elements, in the same method. Most of those were relaxed by a learned potential and then loosely by DFT, which in a few left the potential's cell as it was.", "In our tests the cohesive energies of 22 transition metals missed by 0.4 eV per atom on average, and a compound carries its elements' errors in proportion.", "The states at the Fermi level are averaged over about 0.1 eV.", "A label such as Pt1 counts that element's sites, in the structure's order.", "The formation energy is relative to bcc Mo, fcc Pt and fcc Cu.", "Our list of phases has no other structure of this formula, so none was compared."], "caution": "Some of these results are doubtful; see the notes after them.", "structure": {"cell": {"a": 3.889, "c": 11.642}, "sites": [["Mo", "1a", 0, 0, 0], ["Pt", "1c", 0.5, 0.5, 0], ["Pt", "2e", 0, 0.5, 0.5], ["Pt", "2h", 0.5, 0.5, 0.3345], ["Pt", "4i", 0, 0.5, 0.167], ["Cu", "2g", 0, 0, 0.3374]], "relaxed_in": "r²SCAN", "before_relaxation": {"source": "a calculated one from the Alexandria database", "space_group": "P4/mmm", "cell": {"a": 3.928, "c": 11.75}, "sites": [["Mo", "1a", 0, 0, 0], ["Pt", "1c", 0.5, 0.5, 0], ["Pt", "2e", 0, 0.5, 0.5], ["Pt", "2h", 0.5, 0.5, 0.334], ["Pt", "4i", 0, 0.5, 0.1665], ["Cu", "2g", 0, 0, 0.3372]]}}, "values": {"formation_energy_eV_per_atom": -0.193, "energy_above_hull_meV_per_atom": 30, "cohesive_energy_eV_per_atom": 5.57, "band_gap_eV": 0.0, "states_at_fermi_level_per_eV_per_atom": 0.97, "unenhanced_sommerfeld_coefficient_mJ_per_K2_per_mol_of_atoms": 2.28, "density_g_per_cm3": 18.66, "volume_Å3_per_atom": 14.67, "magnetic_order": "none", "formation_energy_with_spin_orbit_eV_per_atom": -0.179, "band_gap_with_spin_orbit_eV": 0.0, "states_at_fermi_level_with_spin_orbit_per_eV_per_atom": 0.97, "dimensions_of_bonding": 3, "is_polar": false, "nearest_neighbours_Å": {"Pt–Cu": 2.71, "Pt–Pt": 2.74, "Mo–Pt": 2.75}, "neighbours": {"Mo": "12 Pt at 2.75 Å [cuboctahedron]", "Pt1": "8 Pt at 2.75 Å and 4 Mo at 2.75 Å [cuboctahedron]", "Pt2": "4 Cu at 2.71 Å and 8 Pt (4 at 2.74 and 4 at 2.75 Å) [cuboctahedron]", "Pt3": "8 Pt (4 at 2.74 and 4 at 2.75 Å) and 4 Cu at 2.75 Å [cuboctahedron]", "Pt4": "2 Mo at 2.75 Å, 8 Pt at 2.75 Å and 2 Cu at 2.78 Å [cuboctahedron]", "Cu": "12 Pt (4 at 2.71, 4 at 2.75 and 4 at 2.78 Å) [cuboctahedron]"}, "shortest_distances_of_other_pairs_Å": {"Cu–Cu": 3.79, "Mo–Mo": 3.89, "Mo–Cu": 3.93}, "lowest_mixture_of_other_formulas": [{"formula": "MoPt6Cu", "space_group": "P4/mmm", "share_of_atoms": 0.667, "formation_energy_eV_per_atom": -0.263, "structure_is_by_analogy": true}, {"formula": "Pt3Cu", "space_group": "Cmmm", "share_of_atoms": 0.333, "formation_energy_eV_per_atom": -0.141, "structure_is_from": "Alexandria"}], "energy_above_that_mixture_meV_per_atom": 30}, "notes_on_the_results": {"notes": ["No state is clearly lower than this one, of those found from eight collinear starts."]}, "run_times": {"relaxation_and_ground_state": ["The learned potential PET-MAD, first guess at the structure, which DFT may not use (12 atoms): 13 s on 4 vCPUs (AMD EPYC).", "Our DFT code, r²SCAN single point, 17 runs (12 atoms): from 11 s (243 k-points, light settings) to 26 s (243 k-points, spin-polarised, light settings) on 4 vCPUs, summing to 5.6 min.", "Our DFT code, r²SCAN single point, 9 runs (spin-polarised): from 9 s (12 atoms, 243 k-points, light settings) to 52 s (24 atoms, 324 k-points) on 16 vCPUs, summing to 3.8 min.", "Our DFT code, r²SCAN relaxation, 2 runs (12 atoms, 200 k-points, spin-polarised): 27 s (6 steps) and 36 s (5 steps) on 16 vCPUs (AMD EPYC).", "Our DFT code, r²SCAN single point with band energies (12 atoms, 256 k-points, bands at 126 k-points): 13 s on 16 vCPUs (AMD EPYC).", "Our DFT code, r²SCAN single point with density of states (12 atoms, 128 k-points, 1,024-point k-mesh for the density of states): 21 s on 4 vCPUs (AMD EPYC).", "Our DFT code, r²SCAN+SOC single point with density of states (12 atoms, 128 k-points, 1,024-point k-mesh for the density of states): 34 s on 16 vCPUs (AMD EPYC).", "Together these used 1.9 vCPU-hours."]}}